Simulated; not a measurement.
{"material": "amorphous SiO₂/largely crystalline HfO₂ with an oxide layer of 50% Nb and 50% Zr", "family": "dipole layers between amorphous silica and largely crystalline hafnia", "design": {"dopant": "Nb", "codopant": "Zr", "share": 50}, "added_cations_1e14_per_cm2": {"Nb": 3.63, "Zr": 3.63}, "method": "Learned potentials made this structure. NEP89 quenched the two films, and PET-MAD relaxed them, and then, with every mass set to 25 u, melted the middle of the stack at 5000 K, held it at 3200 K for 4.5 ps, cooled it to 1400 K in 9 ps and then to 100 K, and relaxed it. r²SCAN at 500 eV (PAW, Γ point, dipole correction) then relaxed it for up to 12 steps, towards 0.12 eV/Å. Atoms tagged 0 stayed where the potentials put them, and those tagged 2 moved as one body. The undoped stacks' and crystalline oxides' values were calculated beforehand in the DFT code, with the same PAW files. A threshold shift is the vacuum step of a blank, which is the same stack with a layer of HfO₂, less this stack's.", "check_against_measurements": "This method missed its check: for six elements, differences between mean shifts were 0.32 V off, where 0.25 was allowed and predicting no change gives 0.44. That supports a large change's direction, and not its size. The other quantities are unchecked. No measured shift was compared for Nb. No measured shift was compared for Zr.", "limits": "There is no silicon channel, gate metal or fixed charge, and the layer was put at the interface by hand. The potentials have no explicit long-range electrostatics. PET-MAD's energies favour large dipoles more than r²SCAN's do, so it probably exaggerates differences between layers. The slab's free faces can set its gap. The melt's height is fixed by an assumed volume for each oxide, which the added thickness mostly repeats.", "note": "This is one small glass. Its step scatters from glass to glass by 0.6 to 1.2 V, depending on the layer, so only the mean of many is a prediction. A state's shares are as the DFT code divides it among the atoms, and another division would give other shares.", "zero_of_the_shifts": "The blank only adds HfO₂ to HfO₂, which should shift nothing, yet its vacuum step lies 0.26 ± 0.05 V from that of the stack with no layer, for an unknown cause. So the zero of these shifts is unsure by about that much, and those from the blank were mostly more negative than the measured ones. This layer's mean shift is negative from the blank and positive from the stack with no layer, so the calculation doesn't show which way it moves a threshold.", "threshold_shift_of_all_cells_V": {"mean": -0.132, "standard_error": 0.067, "cells": 126, "mean_from_the_stack_with_no_layer": 0.133}, "r2SCAN": {"vacuum_step_hafnia_less_silica_eV": -2.005, "slab_gap_eV": 3.802, "highest_filled_state_shares": {"O": 0.96, "Si": 0.03, "Hf": 0.0, "Nb": 0.01, "Zr": 0.0}, "lowest_empty_state_shares": {"O": 0.36, "Si": 0.01, "Hf": 0.07, "Nb": 0.54, "Zr": 0.02}, "threshold_shift_V": 0.653, "largest_force_left_eV_per_angstrom": 0.197, "dopants": {"Nb": {"effective_coordination_number": 4.42, "oxygen_bond_angstrom": 1.911, "share_of_its_oxygens_on_Si": 0.22, "share_of_its_oxygens_on_Hf": 0.39}, "Zr": {"effective_coordination_number": 5.4, "oxygen_bond_angstrom": 2.098, "share_of_its_oxygens_on_Si": 0.2, "share_of_its_oxygens_on_Hf": 0.55}}, "Si_O_Si_bridges": 44, "oxygens_on_one_Si": 8, "O_O_bonds": 0}, "structure_from_the_learned_potentials": {"cell_angstrom": [10.5, 10.5, 29.0], "elements": "O O O O Si O O Si O Si O Si O O O O O Si Si O O Si Si Si O Si O O O Si O O O Si Si O O O Si O Si O O Si O Si O O Si O O O O O Si O O O O O O Si O Si Si O O O Si O O Si O O Hf O O O O O Hf O Hf Hf O O O Hf Hf O Hf Hf O O Hf Hf O O O O O O O O O Hf O O Hf Hf O O O O O O O Hf O O O Hf Hf Hf O Hf Hf O O O Hf O O O Hf O O O Hf O Hf O Hf O Nb Nb O Nb Zr O O O Zr O O O O O O O O O O O Nb O Zr Zr O O", "tags": "11101010110011101010101001111111010100000111000000000001100111001111000111221212221211212222211111112212122121221211212111211122221221122111212211111111111111111111111111", "positions_angstrom": [[2.414, 5.252, 11.378], [7.739, 8.262, 9.701], [0.262, 3.27, 11.648], [5.884, 2.443, 5.454], [0.777, 0.103, 13.772], [0.564, 1.267, 5.369], [8.304, 4.035, 11.324], [8.22, 1.629, 8.254], [8.827, 6.088, 9.295], [3.753, 5.209, 10.454], [4.979, 0.571, 7.22], [3.121, 4.092, 7.637], [6.554, 9.857, 11.535], [0.527, 9.108, 9.789], [1.141, 4.788, 13.683], [8.508, 2.124, 5.215], [9.068, 10.2, 10.905], [9.2, 8.319, 5.831], [1.441, 8.103, 8.948], [8.0, 7.351, 5.225], [5.783, 1.049, 9.733], [5.835, 0.018, 8.473], [7.925, 9.059, 11.128], [1.862, 1.843, 8.731], [3.276, 1.653, 5.585], [4.335, 7.757, 9.057], [8.667, 2.107, 9.741], [3.244, 4.952, 8.955], [10.457, 5.833, 11.438], [0.996, 4.724, 12.075], [10.292, 4.15, 9.388], [0.935, 6.582, 9.133], [7.012, 6.582, 7.502], [10.286, 5.718, 9.821], [3.934, 6.487, 6.124], [2.92, 8.364, 9.527], [9.583, 1.3, 7.451], [5.411, 6.386, 5.43], [4.66, 1.943, 6.404], [0.157, 7.94, 5.182], [6.974, 6.236, 5.901], [0.779, 0.001, 12.15], [2.956, 2.16, 9.922], [9.506, 3.282, 10.531], [1.915, 0.639, 7.64], [9.534, 1.0, 5.847], [1.792, 3.168, 7.769], [2.84, 7.321, 5.265], [8.152, 7.243, 8.463], [7.395, 0.229, 8.066], [2.162, 9.77, 5.379], [4.149, 7.168, 7.566], [7.429, 4.682, 5.583], [3.195, 5.057, 6.349], [1.643, 8.293, 5.762], [4.517, 1.236, 11.873], [4.644, 6.593, 10.205], [9.048, 9.944, 5.58], [7.467, 2.858, 7.496], [8.221, 8.121, 12.448], [4.58, 3.898, 11.007], [6.002, 0.869, 11.343], [4.41, 3.12, 7.493], [1.981, 0.748, 5.994], [3.668, 2.533, 11.376], [0.657, 1.223, 9.751], [5.355, 9.023, 8.878], [1.872, 9.587, 14.426], [7.337, 3.072, 5.888], [9.196, 7.953, 7.434], [1.437, 8.235, 7.359], [0.163, 10.432, 10.641], [3.949, 0.637, 20.049], [5.908, 8.065, 14.307], [2.205, 0.542, 23.39], [0.453, 6.941, 23.814], [8.698, 0.421, 17.657], [2.209, 9.789, 21.806], [7.525, 0.708, 19.906], [5.706, 9.796, 21.802], [9.204, 0.543, 23.388], [5.706, 7.269, 22.003], [9.087, 9.924, 19.657], [5.705, 0.546, 23.387], [5.711, 0.859, 18.144], [0.332, 5.898, 19.846], [5.705, 2.019, 21.997], [7.414, 2.093, 18.321], [7.457, 8.383, 22.286], [7.456, 4.5, 23.759], [5.705, 5.795, 23.391], [0.457, 3.128, 22.288], [3.957, 4.5, 23.763], [5.546, 3.371, 18.103], [7.461, 6.996, 17.789], [0.606, 2.042, 17.88], [9.811, 10.13, 14.481], [3.998, 3.361, 20.166], [3.928, 5.858, 19.986], [2.838, 2.93, 12.695], [0.456, 4.498, 23.759], [9.206, 7.264, 21.993], [0.548, 0.364, 16.681], [7.459, 6.943, 23.813], [7.411, 8.697, 20.178], [7.456, 3.133, 22.285], [2.206, 7.261, 22.0], [7.482, 5.858, 19.485], [3.954, 8.381, 22.29], [9.258, 4.599, 19.641], [7.456, 9.75, 23.761], [0.454, 9.748, 23.757], [5.424, 5.943, 17.94], [2.206, 2.011, 21.998], [2.66, 0.665, 17.839], [4.049, 8.602, 20.048], [3.954, 6.941, 23.818], [5.666, 4.764, 19.679], [9.207, 2.014, 21.998], [0.428, 3.41, 16.189], [2.254, 3.167, 18.302], [2.132, 4.694, 19.695], [3.955, 3.132, 22.288], [3.885, 7.248, 18.479], [7.521, 3.431, 16.598], [2.172, 10.069, 19.713], [2.205, 5.792, 23.391], [5.705, 4.547, 21.804], [3.955, 1.691, 23.814], [3.957, 9.75, 23.763], [4.011, 2.016, 18.598], [7.455, 1.693, 23.812], [9.203, 9.792, 21.803], [4.441, 10.298, 15.724], [5.801, 9.936, 19.682], [9.207, 4.541, 21.802], [0.456, 1.69, 23.817], [0.484, 3.43, 20.187], [0.458, 7.344, 18.414], [2.179, 8.659, 18.243], [9.205, 5.794, 23.385], [0.453, 8.631, 20.105], [0.457, 8.378, 22.285], [2.208, 4.54, 21.807], [7.344, 3.605, 12.953], [7.672, 7.04, 13.958], [8.722, 3.485, 14.121], [5.478, 8.831, 15.926], [2.128, 3.286, 14.548], [7.389, 3.376, 20.031], [9.091, 8.384, 18.249], [9.151, 6.225, 14.745], [9.224, 4.446, 15.917], [5.975, 3.72, 14.289], [3.85, 7.92, 16.407], [5.864, 8.52, 17.98], [7.03, 5.662, 13.023], [0.428, 0.633, 19.467], [6.959, 1.891, 12.173], [9.346, 3.012, 18.316], [0.377, 8.328, 16.459], [2.172, 6.131, 18.151], [1.186, 1.554, 14.323], [7.717, 8.736, 16.025], [9.494, 9.624, 16.294], [3.715, 3.776, 15.77], [5.639, 4.365, 16.135], [2.375, 9.66, 16.31], [9.343, 5.8, 17.666], [6.92, 6.109, 15.993]]}, "structure_after_r2SCAN": {"cell_angstrom": [10.5, 10.5, 29.0], "elements": "O O O O Si O O Si O Si O Si O O O O O Si Si O O Si Si Si O Si O O O Si O O O Si Si O O O Si O Si O O Si O Si O O Si O O O O O Si O O O O O O Si O Si Si O O O Si O O Si O O Hf O O O O O Hf O Hf Hf O O O Hf Hf O Hf Hf O O Hf Hf O O O O O O O O O Hf O O Hf Hf O O O O O O O Hf O O O Hf Hf Hf O Hf Hf O O O Hf O O O Hf O O O Hf O Hf O Hf O Nb Nb O Nb Zr O O O Zr O O O O O O O O O O O Nb O Zr Zr O O", "tags": "11101010110011101010101001111111010100000111000000000001100111001111000111221212221211212222211111112212122121221211212111211122221221122111212211111111111111111111111111", "positions_angstrom": [[2.437, 5.217, 11.409], [7.708, 8.301, 9.633], [0.217, 3.242, 11.613], [5.884, 2.443, 5.454], [0.832, -0.147, 13.47], [0.564, 1.267, 5.369], [8.284, 4.085, 11.125], [8.22, 1.629, 8.254], [8.85, 6.137, 9.34], [3.759, 5.188, 10.461], [4.979, 0.571, 7.22], [3.121, 4.092, 7.637], [6.545, 9.839, 11.467], [0.482, 9.149, 9.658], [1.119, 4.633, 13.68], [8.508, 2.124, 5.215], [9.064, 10.238, 10.846], [9.2, 8.319, 5.831], [1.451, 8.11, 8.934], [8.0, 7.351, 5.225], [5.726, 1.069, 9.698], [5.835, 0.018, 8.473], [7.932, 9.086, 11.04], [1.862, 1.843, 8.731], [3.276, 1.653, 5.585], [4.329, 7.754, 9.06], [8.668, 2.09, 9.729], [3.229, 4.925, 8.975], [10.484, 5.791, 11.447], [1.01, 4.666, 12.068], [10.32, 4.173, 9.34], [0.965, 6.596, 9.172], [7.012, 6.582, 7.502], [10.306, 5.727, 9.828], [3.934, 6.487, 6.124], [2.917, 8.372, 9.543], [9.583, 1.3, 7.451], [5.411, 6.386, 5.43], [4.66, 1.943, 6.404], [0.157, 7.94, 5.182], [6.974, 6.236, 5.901], [0.916, 0.088, 11.894], [2.987, 2.075, 9.877], [9.527, 3.279, 10.451], [1.915, 0.639, 7.64], [9.534, 1.0, 5.847], [1.792, 3.168, 7.769], [2.84, 7.321, 5.265], [8.152, 7.243, 8.463], [7.395, 0.229, 8.066], [2.162, 9.77, 5.379], [4.149, 7.168, 7.566], [7.429, 4.682, 5.583], [3.195, 5.057, 6.349], [1.643, 8.293, 5.762], [4.487, 1.177, 11.87], [4.636, 6.576, 10.201], [9.048, 9.944, 5.58], [7.467, 2.858, 7.496], [8.278, 8.114, 12.302], [4.573, 3.842, 10.995], [5.948, 0.821, 11.281], [4.41, 3.12, 7.493], [1.981, 0.748, 5.994], [3.657, 2.467, 11.316], [0.596, 1.31, 9.663], [5.338, 9.03, 8.884], [1.66, 9.05, 13.968], [7.337, 3.072, 5.888], [9.196, 7.953, 7.434], [1.437, 8.235, 7.359], [0.132, 10.477, 10.482], [3.767, 0.539, 19.426], [5.72, 7.976, 13.688], [1.998, 0.403, 22.794], [0.245, 6.802, 23.219], [8.499, 0.382, 17.17], [2.001, 9.65, 21.21], [7.296, 0.591, 19.387], [5.499, 9.657, 21.207], [8.997, 0.404, 22.792], [5.498, 7.13, 21.408], [8.895, 9.843, 19.095], [5.498, 0.407, 22.791], [5.538, 0.782, 17.559], [0.156, 5.777, 19.295], [5.498, 1.88, 21.401], [7.229, 1.983, 17.8], [7.249, 8.244, 21.69], [7.249, 4.361, 23.164], [5.498, 5.656, 22.796], [0.25, 2.989, 21.692], [3.749, 4.361, 23.167], [5.425, 3.28, 17.627], [7.243, 7.012, 17.423], [0.41, 1.876, 17.479], [9.776, 10.174, 14.008], [3.804, 3.249, 19.585], [3.686, 5.762, 19.418], [2.689, 2.821, 12.539], [0.248, 4.359, 23.164], [8.999, 7.125, 21.398], [0.332, 0.056, 16.38], [7.251, 6.804, 23.218], [7.191, 8.54, 19.563], [7.249, 2.994, 21.69], [1.998, 7.122, 21.404], [7.256, 5.749, 18.991], [3.747, 8.242, 21.694], [9.055, 4.513, 19.069], [7.248, 9.612, 23.166], [0.247, 9.609, 23.161], [5.199, 5.837, 17.435], [1.998, 1.872, 21.403], [2.441, 0.62, 17.293], [3.789, 8.498, 19.454], [3.746, 6.802, 23.222], [5.44, 4.663, 19.147], [8.999, 1.875, 21.403], [0.328, 3.032, 15.7], [2.021, 3.069, 17.799], [1.918, 4.608, 19.125], [3.748, 2.993, 21.692], [3.65, 7.152, 17.882], [7.316, 3.487, 16.125], [2.007, 9.934, 19.11], [1.998, 5.653, 22.796], [5.498, 4.408, 21.209], [3.748, 1.552, 23.218], [3.75, 9.611, 23.168], [3.824, 1.967, 17.967], [7.247, 1.554, 23.216], [8.996, 9.653, 21.208], [4.327, 10.183, 15.159], [5.584, 9.861, 19.088], [8.999, 4.402, 21.206], [0.248, 1.551, 23.222], [0.245, 3.272, 19.581], [0.242, 7.221, 17.807], [1.977, 8.568, 17.576], [8.998, 5.655, 22.79], [0.279, 8.49, 19.497], [0.249, 8.239, 21.69], [2.0, 4.401, 21.211], [7.222, 3.629, 12.642], [7.56, 6.951, 13.655], [8.574, 3.324, 13.814], [5.377, 8.686, 15.312], [2.081, 3.014, 14.434], [7.247, 3.253, 19.483], [8.871, 8.325, 17.715], [8.941, 5.987, 14.447], [9.166, 4.227, 15.543], [5.745, 3.827, 13.864], [3.721, 7.805, 15.84], [5.656, 8.444, 17.453], [6.905, 5.671, 12.604], [0.231, 0.509, 19.042], [6.925, 1.879, 12.005], [9.167, 2.996, 17.652], [-0.041, 8.044, 15.863], [1.954, 6.019, 17.552], [1.666, 0.973, 14.347], [7.5, 8.771, 15.421], [9.34, 9.513, 15.755], [3.656, 3.396, 15.622], [5.5, 4.364, 15.727], [2.364, 9.608, 15.704], [9.147, 5.715, 17.206], [6.605, 6.32, 15.546]]}, "run_times": ["melt and quench of 2 cells with the learned potential PET-MAD, 64 runs (170 atoms): 2,002 to 7,638 s each on 4 vCPUs (AMD EPYC, Intel Xeon).", "r²SCAN relaxation, 128 runs (170 atoms): 120 to 1,322 s each on 16 vCPUs (AMD EPYC, Intel Xeon).", "HSE06 single point, 4 runs (170 atoms): 693 to 792 s each on 16 vCPUs (AMD EPYC)."]}